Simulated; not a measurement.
{"formula": "Rb2NaFeF6", "space_group": "Fm-3m", "property": "effective masses", "method": {"name": "r²SCAN+U without spin–orbit coupling or phonons, as the bare bands' conductivity masses, averaged over each edge's carriers at 300 K", "program": "The DFT code and BoltzTraP2 26.3.1"}, "notes": ["The distance to the next band is the least at one k-point, among the states within 0.1 eV of the edge.", "The masses are averaged over magnetic domains.", "The moments are held in their order, which a real crystal may have lost at 300 K. Another order, even of nearly the same energy, can halve or double a heavy mass.", "Values are capped at 50 mₑ. A heavier mass is only rough, and the interpolation's noise can make it far too light.", "These masses can depend strongly on the U, and with the same U two codes differed by a quarter in one of our tests. Real carriers in such a crystal may hop as small polarons, which are left out.", "The remaining notes are on the crystal's structure and ground state.", "In our tests on five chlorides and bromides, the gap in r²SCAN with a U was up to 1.5 eV too narrow. We have tested no fluoride, whose gap may be several eV too narrow.", "r²SCAN+U can choose the wrong magnetic order, or give one to a crystal that really has none."], "caution": "Some of these results are doubtful; see the notes after them.", "values": {"electron_mass_mₑ": "over 50", "electron_density_of_states_mass_mₑ": 32, "effective_density_of_conduction_states_at_300_K_per_cm3": 4.5e+21, "distance_to_the_next_conduction_band_of_its_spin_eV": 0.0, "hole_mass_mₑ": 10, "hole_density_of_states_mass_mₑ": 10, "effective_density_of_valence_states_at_300_K_per_cm3": 8.1e+20, "distance_to_the_next_valence_band_of_its_spin_eV": 0.0}, "structure": {"cell": {"a": 8.444}, "sites": [["Rb", "8c", 0.25, 0.25, 0.25], ["Na", "4a", 0, 0, 0], ["Fe", "4b", 0.5, 0.5, 0.5], ["F", "24e", 0.2694, 0, 0]], "relaxed_in": "r²SCAN+U (U = 2.5 eV on Fe)", "starting_structure": "a measured one from the Crystallography Open Database"}, "ground_state": {"method": "r²SCAN+U", "program": "dft", "energy_above_hull_meV_per_atom": 0, "magnetic_order": "antiferromagnetic"}, "notes_on_the_results": {"notes": ["Electrons: 110 mₑ in all directions. Their density-of-states mass, with all bands and valleys, is 31.8 mₑ. At the edge's own wavevector, the next band of its spin lies 0.05 eV higher. Among the states within 0.1 eV of the edge, that vertical distance falls to zero.", "The magnetic cell is twice as large as the crystal's primitive cell. That folds the bands, so the next band can be the same one, brought from another wavevector."], "on_the_method": {"known_error": "We have no test on magnets or on bands as narrow as its electrons' and holes', whose masses depend strongly on the functional and the U, and whose real carriers often hop as small polarons."}}, "run_times": {"this_property": ["r²SCAN+U single point with band energies, 5 runs (20 atoms, 216 k-points, spin-polarised): from 11 s (bands at 2 k-points) to 47 s (bands at 320 k-points) on 16 vCPUs (AMD EPYC), summing to 2.2 min.", "BoltzTraP2, band interpolation and Boltzmann transport (20 atoms, 10 bands, 166 irreducible k-points): 4 s on 4 vCPUs (Intel Xeon).", "Together these used 36 vCPU-minutes."]}}